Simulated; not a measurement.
{"formula": "CuFeO2", "space_group": "R-3m", "property": "the electronic and static permittivities, Born charges and optical vibrations at Γ", "method": {"name": "the dielectric response, starting from the crystal as relaxed in PBE", "program": "our DFT code", "as_run": ["Our DFT code calculated the response to a field and the vibrations at Γ by perturbation theory in PBE, for the relaxed crystal, in its magnetic order and averaged over that order's domains. The k-mesh may be coarse for the vibrations. It wasn't refined further, since a small error in their forces would change the static permittivity by under 4%."], "in_general": "Perturbation theory gives the electronic permittivity and, except in most magnets, the Born charges. Where it can't take the ground state's functional, another stands in. Harmonic vibrations give the ions' part. Against measurements, r²SCAN's electronic permittivity was typically 5% off (HSE06's 2%), at worst 31% high or 66% low, and the top frequency 3%. Across 120 crystals, r²SCAN's static permittivity was typically 4% off below 20, and 21% above. Our DFT code gives the electrons' response and force constants. A repeat uses VASP. Our own scripts take slopes where runs give only forces or Berry phases, impose symmetry and sum rules, find the modes, and apply Gonze and Lee's formulas.", "caveats": ["In our tests r²SCAN's ε∞ was 7% above measurement in GaAs, but 29% in Cu₂O, whose band edge has d states."]}, "caution": "Some of these results are doubtful; see the notes after them.", "structure": {"cell": {"a": 3.06, "c": 17.177}, "sites": [["Cu", "3a", 0, 0, 0], ["Fe", "3b", 0, 0, 0.5], ["O", "6c", 0, 0, 0.1068]], "relaxed_in": "PBE", "starting_structure": "a measured one from the Crystallography Open Database"}, "values": {"electronic_permittivity": null, "static_permittivity": null, "refractive_index": null, "birefringence": null, "lowest_optical_vibration_at_Γ_in_cm⁻¹": null, "highest_vibration_at_Γ_without_the_longitudinal_shift_in_cm⁻¹": null, "highest_vibration_at_Γ_with_the_longitudinal_shift_in_cm⁻¹": null}, "notes_on_the_results": {"notes": ["Our DFT code calculated the response to a field and the vibrations at Γ by perturbation theory in PBE, for the relaxed crystal, in its magnetic order and averaged over that order's domains. The k-mesh may be coarse for the vibrations. It wasn't refined further, since a small error in their forces would change the static permittivity by under 4%.", "This tool's values are printed only as calculated, and are too unsure to count as results. In PBE the least direct gap is only 0.30 eV, which is under the limit that we set for relying on the response to a field.", "Electronic permittivity ε∞, with the ions held: 28.86 in the plane of a and b and 20.02 along c, with a mean of 25.91. Well below the gap and above the vibrations, the mean gives a refractive index of 5.090, and the birefringence is 0.898, with the lower index for a field along c. In PBE, whose gaps are usually too narrow, the least direct gap is only 0.30 eV, so the index and the figures that follow from it may be too large. In our tests r²SCAN's ε∞ was 7% above measurement in GaAs, but 29% in Cu₂O, whose band edge has d states.", "Born charges in e, as means over directions: Cu +0.61, Fe +5.37 (principal values +3.41, +6.35 and +6.35), O −2.99 (principal values −3.46, −3.46 and −2.06).", "Static permittivity, with the ions free and the cell held: 74.3 in the plane of a and b and 24.5 along c, with a mean of 57.7. Of the 31.8 that the ions add to the mean, 21.8 comes from the vibration at 260 cm⁻¹ (kinetic energy 77% O and 17% Fe) and 8.56 from that at 109 cm⁻¹ (52% Cu and 46% Fe). The polar vibrations' mean frequency, weighted by what each adds and taken over inverse squares, is 174 cm⁻¹.", "Optical vibrations at Γ, without the longitudinal shift, in cm⁻¹: 109* (×2), 260* (×2), 285 (×2), 290*, 577*, 619. Those marked * are infrared-active. The lowest one's kinetic energy is 52% Cu and 46% Fe, and the highest one's 100% O. With the field that a long polar wave brings, the polar vibrations reach 602 cm⁻¹ at most, so the highest frequency is still the 619 of one that isn't polar."], "on_the_method": {"caveats": ["This tool's values are printed only as calculated, and are too unsure to count as results.", "In PBE, whose gaps are usually too narrow, the least direct gap is only 0.30 eV, so the index and the figures that follow from it may be too large."]}}, "run_times": {"this_calculation": ["Our DFT code, PBE DFPT Γ-point phonons, permittivity and Born charges with their ground state (16 atoms, 216 k-points, 1,024-point k-mesh for the field's response in a reduced basis, spin-polarised): 34 min on 16 vCPUs (AMD EPYC)."]}}